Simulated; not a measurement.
{"formula": "Eu3PbN", "space_group": "Pm-3m", "property": "magnetic ground state among collinear orders", "method": {"name": "r²SCAN+rVV10", "program": "dft", "known_error": "On compounds whose moments are Eu's in our tests, it told rightly whether a magnet has a net moment or is an antiferromagnet in 40 of 65, gave a net moment to 25 of the 51 antiferromagnets, and gave moments to all 6 that have no magnetic order. Its competing phases and elements may have used any of our builds. Put on one zero, their energies agreed within 0.13 meV per atom in nine of ten, but about one magnetic run in fifty ended in another state."}, "notes": ["The moments are spins alone, and a site's is that within a sphere whose radius is about 0.4 of its atom's shortest bond.", "The values with spin–orbit coupling rest on a further run, with no atom moved and the spins started along c. All the others leave it out.", "The polarisation is averaged over about 0.1 eV.", "Eu's filled 4f levels lie too high, and can add states of one spin at the Fermi level, so the polarisation may be far too large.", "r²SCAN puts Eu's filled 4f levels too high, which narrows the gap of a compound of divalent Eu or closes it, and its volume can be 5% too small. It also binds trivalent Eu too weakly, by about 0.6 eV for each Eu atom beyond its usual error, in our test against measurement."], "caution": "Some of these results are doubtful; see the notes after them.", "values": {"magnetic_order": "ferromagnetic", "kind_of_order_is_decided_in_this_method": true, "net_moment_μB_per_formula_unit": 20.1, "magnetisation_T": 1.86, "site_moments_μB": {"Eu": 6.54, "Pb": -0.15, "N": -0.3}, "spin_polarisation_at_fermi_level_percent": 95, "with_spin_orbit": {"sizes_of_spin_moments_μB": {"Eu": 6.51, "Pb": 0.15, "N": 0.3}, "net_spin_moment_μB_per_formula_unit": 20.07}, "without_it_on_the_same_k_points": {"sizes_of_spin_moments_μB": {"Eu": 6.54, "Pb": 0.17, "N": 0.3}, "net_spin_moment_μB_per_formula_unit": 20.05}, "list_of_orders": [{"order": "parallel spins", "energy_meV_per_magnetic_atom": 0}, {"order": "spins opposed in 1/4 of the Eu–Eu pairs at 3.55 Å and half of the bridged Eu–Eu pairs at 5.02 Å", "energy_meV_per_magnetic_atom": 8.2}, {"order": "spins opposed in 1/3 of the Eu–Eu pairs at 3.55 Å and 1/3 of the bridged Eu–Eu pairs at 5.02 Å", "energy_meV_per_magnetic_atom": 9.9}, {"order": "spins opposed in half of the Eu–Eu pairs at 3.55 Å and all of the bridged Eu–Eu pairs at 5.02 Å", "energy_meV_per_magnetic_atom": 32}]}, "structure": {"cell": {"a": 5.015}, "sites": [["Eu", "3c", 0, 0.5, 0.5], ["Pb", "1a", 0, 0, 0], ["N", "1b", 0.5, 0.5, 0.5]], "relaxed_in": "r²SCAN+rVV10", "starting_structure": "a calculated one, made by putting other elements into a structure from the Materials Project or the Crystallography Open Database and relaxing it with the learned potential PET-OMat"}, "ground_state": {"method": "r²SCAN+rVV10", "program": "dft", "energy_above_hull_meV_per_atom": 0}, "notes_on_the_results": {"notes": ["By their coarse meshes of k-points, the list's energies can be several meV off.", "The pairs that N bridges at over 140° are Eu–N–Eu at 5.02 Å (180°).", "This is the lowest state found from six collinear starts. The list's distances and energies, per Eu, are from rougher runs with fewer k-points, on the structure relaxed from parallel spins. With the two compared states relaxed and with the full k-points, the best other state of short period (spins opposed in 1/3 of the Eu–Eu pairs at 3.55 Å and 1/3 of bridged Eu–Eu at 5.02 Å) lies 7.1 meV per Eu higher. An order that turns over less often, as with two layers up and two down, or unevenly, as with one spin in four, lies closer to parallel spins, at +6.3 meV per Eu with the full k-points, but isn't counted as the best other state. The list leaves out further states, from +35 up.", "Spin–orbit coupling takes the ground state's density of states at the Fermi level from 1.89 to 2.52 per eV per atom. So large a change may come from a sharp peak, and is then unreliable.", "r²SCAN+rVV10 can choose the wrong magnetic order in a metal."]}}